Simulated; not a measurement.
{"material": "amorphous Si₃N₄", "defect": "interstitial Fe", "method": "These results are calculated by density functional theory, in the hybrid HSE06 unless a key names another functional. The film is modelled by 6 periodic cells, with no surface, which were chosen from 32 for a low energy, a wide gap and few dangling bonds. First learned NEP potentials quenched them from the melt at about 20 K/ps and a chosen density, with springs against gas molecules, and the learned PET-MAD-S 1.6 annealed those. r²SCAN then aged each by keeping whichever of over 100 local disturbances lowered it, and r²SCAN+rVV10 relaxed it to zero stress. Plain r²SCAN then relaxed its atoms once more. Each site is a random hollow of a cell. The film only relaxes about the defect, and isn't melted or annealed with it, so an impurity that was there during growth may be bonded otherwise. The search can move the defect by a bond or more, and to another place at each charge. Our plane-wave PAW DFT code relaxed each charge at fixed volume and spin, first in r²SCAN (500 eV) from distorted starts and from the neighbouring charges' structures, and then in HSE06 (450 eV) from the best of those, at Γ. Spin–orbit coupling and zero-point motion are left out. Charged cells have Kumagai and Oba's correction, and vertical levels that of Gake et al., both in our own code, with the film's dielectric constants from perturbation theory in r²SCAN, at Γ in one to three of its cells.", "known_error": "In our tests, mostly on vacancies, H and main-group guests in oxides and nitrides, a site's thermodynamic level in HSE06 moved by 0.05 eV in VASP at the same structures (root mean square), by 0.2 in a cell four times as large, and by 0.2 with 60% more starts, which moved a mean of six sites by 0.1. Most hardly moved, and a few by 1 eV or more. Those starts moved HSE06's vertical levels by 0.4 eV, and formation energies in both HSE06 and r²SCAN by 0.2, apart from two sites in Si₃N₄. Where we compared them, HSE06's gaps of such cells lay from about 1.5 eV under measured ones (SiO₂ and AlN) to about 1 over (Nb₂O₅), so whether a level near an edge is in a real film's gap isn't settled.", "check_against_measurements": "We found no measured level of an identified defect in an amorphous nitride. In HSE06, eleven vertical levels in amorphous oxides were 0.9 eV from measured absorption, photoemission and detrapping energies (root mean square), which misses our bar of 0.6, though an absorption also has the attraction that these leave out. The error in a change was 1.2 eV, against 2.1 for predicting none. HSE06's thermodynamic levels in two silicate glasses failed against redox potentials in melts: under 80% of pairs were in order, and changes were worse than predicting none. A melt compensates each charge and these cells don't, and the errors follow the defect's charge, by about 1 eV for each unit.", "definitions": "A level is the Fermi level at which two relaxed charges are equal in energy, whatever barrier lies between them. A vertical level keeps the atoms of its first charge, and has no attraction between electron and hole. Each method's edges are its own highest filled and lowest empty levels of the same cell with nothing added. They can be tail states, and they and the film's own traps can lie on the miscoordinated atoms that a fast quench leaves. U is the level at which a charge gains an electron less that at which it loses one. It is given only at sites where every carrier is on or beside the defect, and the spin on the Fe changes in both steps with no bond between anions made or broken, so its mean needn't be the difference of the mean levels. A carrier counts as spread if under about half of it lies in a sphere of 15 atoms' volume. So small a cell can't hold a shallow, hydrogen-like state. A state with no unpaired electron is spin-restricted. Each method has its own state of each charge, which is the lowest that it found, except that one with a spread carrier has to be 0.7 eV lower to count, and one with a carrier trapped elsewhere 0.5 eV. Charges that weren't tried can be lower, as the film itself can trap further carriers. A bond is any contact within 0.45 Å of the covalent radii's sum that no third atom bridges at over 80°. Formation energies have the Fermi level at the method's own valence edge, and exchange atoms with bcc Fe. They leave out what the glass itself gained, where undoing the defect shows a gain. If the Fe held all the change, its formal valence would be the charge. An atom's spin or share is that in its Voronoi cell.", "charges_tried": ["+3", "+2", "+1", "0"], "charges_left_out_as_too_large_for_the_cell": ["+4"], "site": "2 of 6", "place_angstrom": [3.66, 8.39, 2.28], "the_host_cells_atoms_by_number_of_bonds_in_r2scan": {"N": {"2": 1, "3": 60, "4": 3}, "Si": {"4": 46, "5": 2}}, "structure_before_relaxing_made_from_the_r2scan_host": {"lattice_angstrom": [[10.619, -0.158, -0.106], [-0.158, 10.69, -0.141], [-0.106, -0.141, 10.479]], "positions_angstrom": {"N1": [0.55, 4.46, 7.62], "N2": [4.6, 6.64, 1.6], "N3": [0.06, 0.04, 9.48], "N4": [8.17, 7.61, 5.54], "N5": [5.01, 1.41, 7.91], "N6": [9.99, 6.92, 7.73], "N7": [3.79, 0.19, 2.84], "N8": [1.54, 6.43, 2.78], "N9": [5.34, 2.45, 2.53], "N10": [9.63, 4.79, 9.61], "N11": [8.57, 9.39, 0.23], "N12": [2.85, 2.61, 3.83], "N13": [8.96, 4.4, 1.33], "N14": [6.06, 8.9, 1.23], "N15": [9.39, 5.34, 3.94], "N16": [0.97, 1.73, 7.36], "N17": [8.9, 1.53, 7.37], "N18": [7.3, 2.91, 9.3], "N19": [1.65, 4.62, 5.12], "N20": [2.07, 8.1, 8.61], "N21": [0.48, 9.07, 1.73], "N22": [0.34, 3.34, 2.8], "N23": [2.88, 5.61, 7.9], "N24": [4.03, 3.67, 6.18], "N25": [1.42, 6.94, 6.08], "N26": [4.28, 9.87, 5.14], "N27": [3.47, 9.45, 0.34], "N28": [5.15, 1.53, 4.97], "N29": [1.36, 10.52, 4.1], "N30": [-0.05, 8.21, 4.43], "N31": [8.09, 2.64, 3.16], "N32": [10.11, 2.69, 4.92], "N33": [9.4, 1.93, 0.3], "N34": [3.03, 3.09, 8.62], "N35": [6.72, 2.96, 6.47], "N36": [8.3, 8.12, 2.8], "N37": [1.63, 1.11, 1.49], "N38": [6.93, 7.29, 7.66], "N39": [3.98, 5.3, 3.74], "N40": [2.85, 8.22, 4.15], "N41": [4.43, 7.19, 9.51], "N42": [4.89, 9.41, 8.45], "N43": [5.58, 4.73, 8.1], "N44": [5.77, 7.71, 4.06], "N45": [2.2, 6.57, 0.4], "N46": [4.1, 1.62, 0.25], "N47": [9.72, 0.06, 5.54], "N48": [6.36, 5.55, 5.37], "N49": [7.35, 0.08, 9.34], "N50": [6.81, -0.2, 6.52], "N51": [6.74, 5.3, 2.7], "N52": [0.83, 9.57, 6.78], "N53": [9.88, 0.44, 2.74], "N54": [7.0, 0.95, 1.13], "N55": [2.98, 3.95, 1.55], "N56": [4.83, 7.48, 6.45], "N57": [7.17, 5.92, -0.07], "N58": [9.87, 6.99, 0.83], "N59": [8.34, 4.55, 7.32], "N60": [5.41, 4.22, 0.36], "N61": [8.78, 9.35, 7.65], "N62": [2.68, 0.18, 8.81], "N63": [6.59, 10.54, 3.47], "N64": [0.72, 2.88, 10.04], "Si65": [0.19, 9.79, 5.16], "Si66": [4.62, 8.1, 0.63], "Si67": [0.58, 10.62, 2.52], "Si68": [3.36, 0.32, 1.18], "Si69": [1.91, 2.86, 2.38], "Si70": [5.16, 2.37, 6.41], "Si71": [6.01, 0.01, 8.06], "Si72": [3.22, 4.07, 4.69], "Si73": [8.54, 7.73, 7.23], "Si74": [5.89, 0.03, 5.09], "Si75": [6.84, 1.52, 2.72], "Si76": [4.31, 8.19, 5.04], "Si77": [7.69, 1.59, 10.31], "Si78": [8.51, -0.06, 6.72], "Si79": [5.98, 5.63, 1.19], "Si80": [5.6, 5.83, 3.87], "Si81": [3.21, 9.35, 9.07], "Si82": [0.13, 4.29, 4.31], "Si83": [1.45, 7.29, 4.33], "Si84": [6.7, 8.83, 2.92], "Si85": [3.69, 1.57, 9.02], "Si86": [9.71, 1.98, 3.33], "Si87": [8.93, 9.93, 9.21], "Si88": [9.95, 3.58, 0.15], "Si89": [8.23, 4.39, 2.87], "Si90": [1.65, 5.39, 6.66], "Si91": [4.47, 3.08, 1.15], "Si92": [3.94, 4.32, 7.79], "Si93": [1.3, 3.11, 8.44], "Si94": [10.22, 1.64, 6.21], "Si95": [6.99, 10.07, 0.37], "Si96": [4.25, 1.71, 3.57], "Si97": [9.39, 8.5, 1.46], "Si98": [3.05, 5.73, 2.02], "Si99": [9.09, 7.19, 4.14], "Si100": [6.51, 7.19, 5.89], "Si101": [0.37, 1.46, 0.15], "Si102": [1.14, 0.17, 8.07], "Si103": [8.85, 5.76, 0.32], "Si104": [7.93, 2.86, 7.65], "Si105": [2.77, 6.66, 9.3], "Si106": [0.94, 7.31, 1.36], "Si107": [5.31, 7.75, 8.09], "Si108": [6.71, 4.64, 6.7], "Si109": [2.96, 9.94, 4.0], "Si110": [6.38, 4.36, 9.57], "Si111": [0.9, 7.96, 7.35], "Si112": [9.78, 5.19, 8.0], "Fe113": [3.66, 8.39, 2.28]}}, "gap_in_hse06_ev": 4.48, "gap_in_r2scan_ev": 3.59, "levels": [{"charges": "+3/+2", "above_valence_edge_in_hse06_ev": -0.38, "below_conduction_edge_in_hse06_ev": 4.86, "above_valence_edge_in_r2scan_ev": -0.55, "notes_on_hse06": ["Here it lies below the valence edge, so charge +3 is at best metastable."]}, {"charges": "+2/+1", "above_valence_edge_in_hse06_ev": 1.95, "below_conduction_edge_in_hse06_ev": 2.53, "above_valence_edge_in_r2scan_ev": 0.98}, {"charges": "+1/0", "above_valence_edge_in_hse06_ev": 2.67, "below_conduction_edge_in_hse06_ev": 1.81, "above_valence_edge_in_r2scan_ev": 1.82}], "vertical_levels": [{"from_charge": "+3", "to_charge": "+2", "above_valence_edge_in_hse06_ev": 0.54, "below_conduction_edge_in_hse06_ev": 3.94}, {"from_charge": "+2", "to_charge": "+1", "above_valence_edge_in_hse06_ev": 2.77, "below_conduction_edge_in_hse06_ev": 1.71}, {"from_charge": "+1", "to_charge": "+2", "above_valence_edge_in_hse06_ev": 0.57, "below_conduction_edge_in_hse06_ev": 3.91}, {"from_charge": "+1", "to_charge": "0", "above_valence_edge_in_hse06_ev": 3.7, "below_conduction_edge_in_hse06_ev": 0.78}, {"from_charge": "0", "to_charge": "+1", "above_valence_edge_in_hse06_ev": 1.44, "below_conduction_edge_in_hse06_ev": 3.03}], "u_by_charge_in_hse06_ev": {"+2": 2.33, "+1": 0.72}, "states_in_hse06": [{"charge": "+3", "unpaired_electrons": 3, "carriers": "on or beside the defect", "formation_energy_in_r2scan_ev": 0.52, "correction_included_in_hse06_ev": 2.46, "bonds_of_the_added_Fe": "N at 1.94, N at 2.01, N at 2.01, N at 2.22, N at 2.28 Å", "atoms_with_most_spin": [{"atom": "Fe113", "spin": 3.02}], "other_minima": [{"uncorrected_energy_over_this_in_hse06_ev": -0.09, "unpaired_electrons": 3, "carriers": "some trapped elsewhere in the film"}, {"uncorrected_energy_over_this_in_hse06_ev": 0.14, "unpaired_electrons": 5}], "unpaired_electrons_tried_in_either_method": [1, 3, 5], "starts": {"HSE06": 4, "r²SCAN": 23}, "largest_force_ev_per_angstrom": 0.011, "relaxed_positions_of_atoms_that_moved_over_0.15_angstrom": {"N3": [0.2, -0.14, 9.56], "N20": [2.07, 8.25, 8.52], "N45": [1.79, 7.08, 0.04], "N58": [9.77, 6.92, 1.03], "Si81": [3.34, 9.45, 8.97], "Si98": [3.21, 5.61, 2.35], "Si105": [2.74, 6.75, 9.15], "Si106": [0.82, 7.17, 1.45], "Fe113": [1.21, 8.91, -0.27]}}, {"charge": "+2", "unpaired_electrons": 4, "carriers": "on or beside the defect", "lowest_of_the_charges_tried_at_fermi_levels": "below 1.95 eV", "formation_energy_in_r2scan_ev": -0.02, "correction_included_in_hse06_ev": 1.23, "bonds_of_the_added_Fe": "N at 2.04, N at 2.14, N at 2.22, N at 2.27, N at 2.30 Å", "atoms_with_most_spin": [{"atom": "Fe113", "spin": 3.64}], "unpaired_electrons_tried_in_either_method": [0, 2, 4], "starts": {"HSE06": 2, "r²SCAN": 14}, "largest_force_ev_per_angstrom": 0.009, "relaxed_positions_of_atoms_that_moved_over_0.15_angstrom": {"N3": [0.15, -0.07, 9.53], "N20": [2.13, 8.2, 8.46], "N45": [1.9, 6.86, 0.1], "N58": [9.8, 6.93, 0.98], "Si81": [3.32, 9.42, 8.95], "Si98": [3.2, 5.61, 2.32], "Si106": [0.87, 7.11, 1.39], "Fe113": [1.21, 8.94, -0.23]}}, {"charge": "+1", "unpaired_electrons": 3, "carriers": "on or beside the defect", "lowest_of_the_charges_tried_at_fermi_levels": "above 1.95 eV and below 2.67 eV", "formation_energy_in_r2scan_ev": 0.96, "correction_included_in_hse06_ev": 0.43, "bonds_of_the_added_Fe": "N at 1.91, N at 2.14, N at 2.20, Si at 2.23 Å", "atoms_with_most_spin": [{"atom": "Fe113", "spin": 3.0}, {"atom": "Si106", "spin": -0.11, "from_the_added_atom_angstrom": 2.2, "bonds": "N at 1.72, N at 1.73, N at 1.74, Fe at 2.23 Å"}], "unpaired_electrons_tried_in_either_method": [1, 3, 5], "starts": {"HSE06": 3, "r²SCAN": 14}, "largest_force_ev_per_angstrom": 0.034, "relaxed_positions_of_atoms_that_moved_over_0.15_angstrom": {"N21": [0.33, 9.31, 1.71], "N45": [2.22, 6.3, 0.3], "N53": [9.8, 0.54, 2.84], "Si67": [0.5, 10.75, 2.58], "Si106": [0.95, 6.93, 1.26], "Fe113": [1.38, 8.83, 0.18]}}, {"charge": "0", "unpaired_electrons": 2, "carriers": "on or beside the defect", "lowest_of_the_charges_tried_at_fermi_levels": "above 2.67 eV", "formation_energy_in_r2scan_ev": 2.78, "bonds_of_the_added_Fe": "N at 1.89, N at 1.92, Si at 2.21, Si at 2.39 Å", "atoms_with_most_spin": [{"atom": "Fe113", "spin": 2.61}, {"atom": "Si68", "spin": -0.22, "from_the_added_atom_angstrom": 2.4, "bonds": "N at 1.74, N at 1.79, N at 1.86, N at 2.02, Fe at 2.39 Å"}, {"atom": "Si106", "spin": -0.17, "from_the_added_atom_angstrom": 2.2, "bonds": "N at 1.73, N at 1.73, N at 1.75, Fe at 2.21 Å"}], "other_minima": [{"uncorrected_energy_over_this_in_hse06_ev": 0.06, "unpaired_electrons": 2}], "unpaired_electrons_tried_in_either_method": [0, 2, 4], "starts": {"HSE06": 2, "r²SCAN": 16}, "largest_force_ev_per_angstrom": 0.035, "relaxed_positions_of_atoms_that_moved_over_0.15_angstrom": {"N21": [0.32, 9.39, 1.71], "N27": [3.65, 9.39, 0.25], "N37": [1.51, 1.31, 1.59], "N45": [2.24, 6.37, 0.31], "N53": [9.76, 0.57, 2.91], "Si66": [4.73, 8.02, 0.58], "Si67": [0.48, 10.83, 2.6], "Si68": [3.19, 0.27, 1.18], "Si86": [9.65, 2.09, 3.43], "Si106": [0.94, 6.96, 1.28], "Fe113": [1.86, 8.9, 0.73]}}]}